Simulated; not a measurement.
{"step": "CH2CN* → CHCN* + H*", "face": "η₂-CuAl(001)", "about": "Part of a network of reactions for the thermal atomic layer deposition of CuAl on itself. The slab was cut from the crystal at rev-vdW-DF2's lattice (a = 12.064, b = 4.085, c = 6.914 Å), and is 11.3 Å thick, with its lowest 70% of atoms held and Al and Cu outermost. That cell is monoclinic, with β = 124.9°. In rev-vdW-DF2 it had the lowest surface energy of 43 endings of 6 low-index faces that aren't polar, each in its smallest cell, at chemical potentials midway between those of the film's equilibria with its two neighbouring solids. In rev-vdW-DF2's tests of this slab with Cl, CO and an adatom, a finer k-mesh than the energies' moved an energy of adsorption by up to 0.02 eV (1.6%), a wider cell (where the site was the same) by 0.01 eV (1.1%), and more held layers by 0.05 eV (3.6%), where the percentages are of those energies' mean size. The film is taken to be this form of the crystal, though it may grow in another, or be amorphous.", "method": "Plane-wave PAW DFT in our DFT code. rev-vdW-DF2 made the structures and vibrations, from starts that learned potentials proposed, and r²SCAN+rVV10, optB88-vdW and RPBE are single points on those structures. optB88-vdW is close kin to rev-vdW-DF2, so their agreement shows little, and RPBE has no dispersion, so it binds large fragments too weakly. A star marks what is adsorbed. Each fragment is alone in its cell on a clean face, where a film that grows is crowded and rough. Energies are electronic, with no zero-point energy unless they say so. The slab is Al60Cu55, with its lowest 80 atoms held, in a cell of 1.23 nm² by 27.5 Å, with a dipole correction. Its k-mesh is 2×2 shifted for structures and 3×3 shifted for energies, which are extrapolated from a Gaussian smearing of 0.2 eV. Each energy had a search for lower electronic states. rev-vdW-DF2's also tested for a magnet, and the other methods have spin only where it found one. Wavenumbers are with the slab held still, so by the reduced mass the stretch of a bond to one of its atoms is too low, by up to about half where that atom is much the lighter. Reactants and products are each at their lowest found, and apart, from runs that aren't among those timed here. Atoms count as bonded within 1.22 times the sum of their covalent radii plus 0.1 Å, and hollows of different stacking aren't told apart.", "search": "The learned potential PET-MAD began 18 scans and 40 guesses with the bonds half made, and refined the lowest, which it also tried at 24 other places. Another learned potential climbed from 32 copies of the lowest tops. DFT tried 2 of the lowest paths, and a lower one may exist. Moves between sites and conformers are taken to be faster than the step. One calculator jumped between all these structures, which is the likely cause of any warning on its trajectory's energy.", "known_errors": ["Against 15 barriers of small molecules on Ru, Rh, Ir and NiAl, derived from measurements (three are those of functionals that match molecular beams, one of them RPBE), the mean absolute error was 0.41 eV (46% of the mean size) in rev-vdW-DF2, 0.50 (55%) in r²SCAN+rVV10, 0.35 (39%) in optB88-vdW and 0.16 (18%) in RPBE. On average rev-vdW-DF2 put the 7 from the gas 0.56 eV (77%) too low, the 5 splittings on the surface 0.29 eV (31%) too low and the 3 recombinations 0.28 eV (22%) too high. In rev-vdW-DF2, 29 differences between them of over 0.2 eV (0.87 on average) were 58% off, and 86% had the right sign. So rev-vdW-DF2 missed our pass mark (0.2 eV and 25%, with differences under 50% off and 85% right in sign). RPBE met it. Trends between faces are barely tested. No measured case had a halogen, a precursor or a large ligand, or was on Mo or a silicide.", "A random 162 steps were searched again on PET-MAD alone, about three times as hard and from another seed. In rev-vdW-DF2 its top was over 0.1 eV lower (about 14% of a typical barrier) in 24, and that much higher in 11. Only 10 of the lower ones were converged saddles that lead to the products, and those were at most 0.5 eV lower.", "As a test of the program alone, VASP made r²SCAN+rVV10 single points on the same structures for 1099 steps of smaller fragments without spin. Its barriers differed from our DFT code's by a mean 0.004 eV (0.6% of their mean size), and by at most 0.03."], "outcome": "The top is a saddle that was converged on DFT's forces, with a negative curvature along its mode. DFT relaxations from its two sides gave the structures before and after it. Those could stop at 0.05 eV/Å, so either may be a shelf and no true minimum.", "top_above_the_reactants_eV": {"rev-vdW-DF2": 1.2, "r²SCAN+rVV10": 1.38, "optB88-vdW": 1.15, "RPBE": 1.33, "range": "0.23 eV, 18% of their mean size (0.23 eV without RPBE)"}, "reaction_energy_eV": {"rev-vdW-DF2": 0.31, "r²SCAN+rVV10": 0.48, "optB88-vdW": 0.21, "RPBE": 0.43, "range": "0.27 eV, 76% of their mean size (0.27 eV without RPBE)", "signs": "agree"}, "rates": {"about": "By transition-state theory, at kT/h over the highest in free energy of the top and the two sides, with no tunnelling, diffusion or count of equivalent paths. Where two fragments meet, a constant is per site, and is to be multiplied by both coverages. The adsorbate's atoms vibrate harmonically on a rigid slab, with imaginary modes and those under 50 cm⁻¹ raised to that, which understates the entropy of what is loosely bound.", "°C": [200, 300, 400], "forward": {"rev-vdW-DF2_zero_point_change_to_the_top_eV": -0.19, "rev-vdW-DF2_prefactor_over_the_top_at_300_°C_per_s": "5.1e+12", "log10_rate_constant_per_s": {"rev-vdW-DF2": [1.9, 3.9, 5.2], "r²SCAN+rVV10": [0.0, 2.3, 3.9], "optB88-vdW": [2.4, 4.3, 5.6], "RPBE": [0.5, 2.7, 4.2], "range": [2.4, 2.0, 1.7], "range_without_RPBE": [2.4, 2.0, 1.7]}}, "backward": {"rev-vdW-DF2_zero_point_change_to_the_top_eV": -0.06, "rev-vdW-DF2_prefactor_over_the_top_at_300_°C_per_s": "9.6e+12", "log10_rate_constant_per_s": {"rev-vdW-DF2": [4.1, 5.7, 6.8], "r²SCAN+rVV10": [3.9, 5.6, 6.7], "optB88-vdW": [3.5, 5.2, 6.4], "RPBE": [3.9, 5.5, 6.7], "range": [0.6, 0.5, 0.4], "range_without_RPBE": [0.6, 0.5, 0.4]}}}, "in_rev-vdW-DF2": {"apart": {"CH2CN*": "C to 1 Al; N to 1 Al", "CHCN*": "C to 2 Al; N to 1 Al", "H*": "H to 1 Al"}, "along_the_path": {"before": {"eV_against_the_top_on_the_structures_mesh": -1.18, "parting_C1–H2_Å": 1.1, "bonded": "C to 1 Al; N to 1 Al"}, "top": {"eV_against_the_top_on_the_structures_mesh": 0.0, "parting_C1–H2_Å": 1.75, "bonded": "C to 1 Al; H to 1 Al; N to 1 Al"}, "after": {"eV_against_the_top_on_the_structures_mesh": -0.59, "parting_C1–H2_Å": 4.1, "bonded": "C to 1 Al and 1 Cu; H to 1 Al; N to 1 Al"}}, "at_the_top": {"bonds_to_the_slab_Å": {"C1–Al(s)": [2.04], "H2–Al(s)": [1.75], "N5–Al(s)": [1.88]}, "own_bonds_Å": {"C1–H3": 1.09, "C1–C4": 1.34, "C4–N5": 1.2}, "bader_charge_e": -1.69, "bader_charges_e": {"C1": -0.48, "H2": -0.45, "H3": 0.09, "C4": 0.69, "N5": -1.53}, "work_function_eV": {"clean": 4.09, "with_it": 4.3}, "largest_move_of_a_slab_atom_Å": 0.42, "wavenumbers_cm-1": "858i 110 159 243 355 415 499 542 605 685 927 1082 1202 1973 3124", "structure_Å": "C1 0.00 0.00 2.04; H2 -1.63 -0.46 1.59; H3 -0.20 0.67 2.87; C4 0.49 -1.24 2.16; N5 0.82 -2.38 1.93; Al(s) 0.57 0.64 0.19; Al(s) -2.63 -0.93 0.24; Al(s) 0.84 -3.09 0.20"}}, "run_times": ["a search for a fragment's poses with the learned potential PET-MAD (120 atoms): 749 s on 16 vCPUs (Intel Xeon).", "a search for a step's saddles with the learned potential PET-MAD (120 atoms): 1,071 s on 16 vCPUs (Intel Xeon).", "rev-vdW-DF2 search for a saddle and its ends in our DFT code, with the learned potential PET-MAD choosing the steps (120 atoms): 1,588 s on 16 vCPUs (AMD EPYC).", "rev-vdW-DF2 relaxation of a slab in our DFT code (115 atoms): 109 s on 16 vCPUs (Intel Xeon).", "rev-vdW-DF2 single point on a slab in our DFT code, with a search for lower electronic states, 3 runs (115 to 120 atoms): 61 to 791 s each on 16 vCPUs (Intel Xeon).", "r²SCAN+rVV10 single point on a slab in our DFT code, with a search for lower electronic states, 2 runs (115 to 120 atoms): 162 to 171 s each on 16 vCPUs (AMD EPYC).", "optB88-vdW single point on a slab in our DFT code, with a search for lower electronic states, 2 runs (115 to 120 atoms): 72 to 266 s each on 16 vCPUs (AMD EPYC, Intel Xeon).", "RPBE single point on a slab in our DFT code, with a search for lower electronic states, 2 runs (115 to 120 atoms): 43 to 107 s each on 16 vCPUs (AMD EPYC, Intel Xeon).", "searches for saddles and their ends with a learned potential, and not DFT (120 atoms): 16 s on one shared H100.", "rev-vdW-DF2 force constants of an adsorbate by finite differences in our DFT code (120 atoms): 1,787 s on 16 vCPUs (Intel Xeon)."]}